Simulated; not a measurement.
{"formula": "LiTlOsBr6", "space_group": "P-31c", "property": "a calculation that gave no result", "of": {"calculation": "magnetocrystalline anisotropy", "settings": {"functional": "r2SCAN", "self-consistent": false}}, "method": {"name": "magnetocrystalline anisotropy, for the crystal as relaxed in r²SCAN+rVV10", "program": "dft"}, "notes": ["The remaining notes are on the crystal's structure and ground state.", "The ground state's two gaps alone don't show whether spin–orbit coupling has inverted the bands.", "Without a U, the gap in r²SCAN+rVV10 of a compound with moments on an open d shell can be several times too narrow.", "With spin–orbit coupling a gap in r²SCAN+rVV10 is usually too narrow, unless the bands are inverted, so it needn't be nearer the real one than the gap without.", "The magnetic orders were compared without spin–orbit coupling, which is strong on Os, and can change which is lowest.", "r²SCAN+rVV10 can choose the wrong magnetic order, or give one to a crystal that really has none."], "structure": {"cell": {"a": 6.758, "c": 13.608}, "sites": [["Li", "2c", "1/3", "2/3", 0.25], ["Tl", "2b", 0, 0, 0], ["Os", "2d", "2/3", "1/3", 0.25], ["Br", "12i", 0.0205, 0.3847, 0.6425]], "relaxed_in": "r²SCAN+rVV10", "starting_structure": "a calculated one from the Alexandria database"}, "ground_state": {"method": "r²SCAN+rVV10", "program": "dft", "energy_above_hull_meV_per_atom": 64, "magnetic_order": "antiferromagnetic"}, "notes_on_the_results": {"notes": ["The anisotropy is not settled, since the spins' response to spin–orbit coupling could not be solved in second variation. Self-consistent runs, which don't need that response, weren't made."]}, "run_times": {"this_calculation": ["r²SCAN single point with force-theorem magnetic anisotropy, stopped by an error (18 atoms, 32 k-points, spin-polarised): 41 s on 16 vCPUs (AMD EPYC).", "r²SCAN single point (18 atoms, 32 k-points, spin-polarised): 24 s on 4 vCPUs (AMD EPYC).", "pymatgen, Ewald sums of magnetic dipoles: 1 s on 4 vCPUs (AMD EPYC).", "Together these used 13 vCPU-minutes."]}}